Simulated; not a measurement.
{"formula": "MnGeO4", "space_group": "Cmmm", "property": "magnetic ordering temperature, exchange couplings and magnons", "method": {"name": "r²SCAN+U (U = 1.7 eV on Mn) fit to collinear orders' energies, with a classical Monte Carlo", "program": "The DFT code and UppASD 6.0.2", "known_error": "On oxides and fluorides with a U it was mostly too low, and came within a quarter of the measured ordering temperature for 7 of 9 in our first test but only 1 of 11 in a second, where it gave 0.1 to 2 times the measured one, and it was far too high for a ferromagnetic iodide."}, "notes": ["These values belong to the calculated collinear order, which may well not be the real one, and another order would have others.", "The couplings are from the energies of collinear orders, with the relaxed crystal held. 26 runs were made, in cells of up to 24 atoms. The k-meshes have 42 to 96 points.", "The Curie–Weiss temperature is much rougher than an ordering temperature, and can have the wrong sign where couplings compete.", "A coupling's neighbours are the number of such pairs that an atom of its first site has, on average.", "With the same couplings, quantum spins S would have mean-field and Curie–Weiss temperatures (S + 1)/S times as large as these classical ones.", "With a U the couplings and magnons may still be too strong. Classical spins order too low, which can hide that in the temperature.", "The remaining notes are on the crystal's structure and ground state.", "In our tests on oxides, the gap in r²SCAN with a U missed measured ones by 0.5 eV on average, and was about as often too wide as too narrow.", "r²SCAN+U can choose the wrong magnetic order, or give one to a crystal that really has none."], "caution": "Some of these results are doubtful; see the notes after them.", "values": {"neel_temperature_K": null, "mean_field_temperature_K": null, "curie_weiss_temperature_K": -24, "model_keeps_the_order": null, "magnon_bandwidth_meV": null, "mean_spins_with_what_they_induce_μB": {"Mn": 3.0}, "chief_couplings": [{"pair": "Mn–Mn", "distance_Å": 2.88, "neighbours": 2, "spins": "parallel", "J_meV": 3.15}, {"pair": "Mn–Mn", "distance_Å": 4.41, "neighbours": 4, "spins": "opposed", "J_meV": -0.39}, {"pair": "Mn–Mn", "distance_Å": 5.26, "neighbours": 8, "spins": "opposed", "J_meV": -0.73}, {"pair": "Mn–Mn", "distance_Å": 5.75, "neighbours": 2, "spins": "parallel", "J_meV": -1.32}, {"pair": "Mn–Mn", "distance_Å": 6.22, "neighbours": 2, "spins": "parallel", "J_meV": -1.18}]}, "structure": {"cell": {"a": 6.216, "b": 6.245, "c": 2.875}, "sites": [["Mn", "2a", 0, 0, 0], ["Ge", "2c", 0.5, 0, 0.5], ["O", "4g", 0.3064, 0, 0], ["O", "4j", 0, 0.1948, 0.5]], "relaxed_in": "r²SCAN+U (U = 1.7 eV on Mn)", "starting_structure": "a guess, made by putting other elements into another crystal's structure, and relaxing or resizing it with learned potentials"}, "ground_state": {"method": "r²SCAN+U", "program": "dft", "energy_above_hull_meV_per_atom": 0, "magnetic_order": "antiferromagnetic"}, "notes_on_the_results": {"notes": ["They are fitted to E = −Σ J e·e over pairs of unit vectors, so a positive J favours parallel spins. There are 7 couplings, out to 6.8 Å, which take in those of longer bonds. Of the couplings, 2 are too small to tell from none, and taken as none. The fit misses the energies by 0.17 meV per spin, where those energies span 12 meV per spin. So large a misfit could hide weak couplings that matter, so the results are rough.", "All of one atom's couplings add up to: Mn +8.71 meV. In such a sum each counts as positive where it favours this order. In the model, parallel spins lie 7.4 meV per spin above this order, with the structure held.", "Cooled in UppASD, the model ends in a spiral or canted state, 0.11 meV per spin below this order. That gain is 2.4% of the cooled state's energy. In that state the Mn–Mn pairs at 5.26 Å that are opposed in this order have a mean cosine of −0.81, and the Mn–Mn pairs at 6.22 Å that are parallel in this order have a mean cosine of +0.31. The gain is under twice what the fit misses its own energies by, so it doesn't show which state is really lower.", "In a classical Monte Carlo (UppASD) the cooled state orders at 16 K, against 34 K in mean field. Since that state isn't the collinear order that was calculated, neither of its temperatures is given as a value."]}, "run_times": {"this_property": ["r²SCAN+U single point, 26 runs (spin-polarised): from 9 s (12 atoms, 84 k-points) to 21 s (24 atoms, 48 k-points) on 4 vCPUs (AMD EPYC), summing to 6.4 min.", "UppASD, classical Heisenberg Monte Carlo temperature scan with the model's ground state (2 spins and 18 couplings per cell, supercells of some thousands of spins): 32 s on 16 vCPUs (AMD EPYC).", "Together these used 34 vCPU-minutes."]}}